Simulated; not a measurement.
{"material": "amorphous La₀.₉Hf₀.₁O₁.₅₅ on Si", "family": "amorphous insulators on silicon, germanium and other cubic channels", "design": {"channel": "Si", "host": "La", "guest": "Hf", "share": 0.1, "nitrogen": 0}, "what": "one periodic stack of amorphous La₀.₉Hf₀.₁O₁.₅₅ and Si(001), with two interfaces", "formula": "Hf4La36O78Si88", "method": "A stack is periodic, with two abrupt interfaces on Si(001), and has no native oxide, interlayer, hydrogen or fixed charge. The insulator has just enough extra anions to take the electrons of the faces' cut bonds. The insulator was melted and quenched between the faces by the learned potential PET-MAD, with every mass set to 25 u, under restraints that keep the channel whole, its back bonds free of anions, the anions apart and the film unpolarised. Then r²SCAN relaxed it for up to about eight steps at one k-point, with the channel's inner planes held, and lined up the two sides by the potentials at their atoms. The insulator's edges are medians over 6 cells of the glass alone, which PET-MAD quenched and r²SCAN relaxed. They are from PBE0 with 1/ε∞ of exact exchange, in one snapshot of PET-MAD's zero-point and 300 K vibrations. The channel's edges are HSE06's at r²SCAN's lattice, with the valence edge raised as spin–orbit coupling raises r²SCAN's. The code is our DFT code, but for the channel's lattice and spin–orbit shift and the glass's ε∞, which are VASP's.", "check_against_measurements": {"summary": "This method failed its check, against internal photoemission from one group on 12 channels and photoemission from seven groups on silicon. Between channels, a change in the insulator's conduction edge over the channel's valence edge was 0.68 eV off (root mean square), where 0.5 was allowed and predicting no change gives 0.70. A change of insulator was 0.69 eV off for electrons, against 0.64, and 0.87 for holes, against 0.92. Without silica, both were about twice as far off as predicting no change. Against internal photoemission, the conduction edges of insulators other than silica lay 0.5 eV too low on silicon, on average, and 0.5 eV too high on germanium. Barriers for holes were 0.7 eV too high on average, and Al₂O₃'s and HfO₂'s on silicon 0.9 to 2.3 eV too high. Nine of the alloy channels weren't compared, SiGe among them. The channel's gap, which the barrier for electrons subtracts, is unchecked, as are the density, the permittivity and the bonds.", "properties": {}}, "caveats": ["The potential feels no long-range field, and it sets where the ions near the interface end up, and so the interface's dipole. Melting eight pairs again in r²SCAN moved their mean barriers by up to 0.7 eV, and the standard errors leave that out.", "A stack has a gap if r²SCAN gives it over 0.3 eV at its one k-point. The others are averaged in, and the mean is unsound if they are the majority.", "By our own rule, a cell is partly crystallised if its cations' strongest Bragg peak is over half a perfect crystal's. Glassy ones have 0.15 to 0.4 of it, and some lie between.", "The hybrid's gaps of these glasses can miss those of real films by about 2 eV either way. Silica's is 9.9 eV against a measured 8.9 (Afanas'ev and Stesmans, 2000)."], "against_photoemission": "This very pair wasn't compared. In the check's AlLaO₃ on Si, the insulator's conduction edge over the channel's valence edge is within 0.1 eV of one group's measured value, and the barrier for holes is 0.36 eV above what follows from that group's gap of the insulator. In the check's LaLuO₃ on Si, the insulator's conduction edge over the channel's valence edge is 0.12 eV below one group's measured value, and the barrier for holes is 0.21 eV above what follows from that group's gap of the insulator. In the check's LaScO₃ on Si, the insulator's conduction edge over the channel's valence edge is 0.18 eV below one group's measured value, and the barrier for holes is within 0.1 eV of what follows from that group's gap of the insulator. This design may miss by another amount.", "this_stack": {"electron_barrier_ev": 1.993, "hole_barrier_ev": 2.049, "r2scan_gap_at_one_k_point_ev": 1.196}, "mean_of_all_stacks": {"electron_barrier_ev": 1.825, "hole_barrier_ev": 2.216, "percent_with_a_gap": 100.0}, "partly_crystallised": false, "strongest_bragg_peak_of_the_cations": 0.446, "mean_atom_of_the_channel_faces": {"bonds_to_insulator_anions": 2.0, "bonds_to_insulator_cations": 0.0, "bonds_along_the_face": 0.0, "share_with_under_four_bonds": 0.0}, "largest_force_left_ev_angstrom": 0.105, "quench_ps": 13.8, "structure_from_learned_potential": {"lattice_angstrom": [[10.88, 0.0, 0.0], [0.0, 10.88, 0.0], [0.0, 0.0, 31.706]], "sites_fractional": [["Si", 0.0215, 0.0216, 0.4343], ["Si", 0.2245, 0.2341, 0.4298], ["Si", 0.9984, 0.4762, 0.4285], ["Si", 0.2835, 0.7634, 0.4314], ["Si", 0.4847, 0.9752, 0.4287], ["Si", 0.7791, 0.2727, 0.4297], ["Si", 0.5174, 0.5228, 0.4247], ["Si", 0.7343, 0.7298, 0.4255], ["Si", 0.1264, 0.3692, 0.3831], ["Si", 0.373, 0.1226, 0.3892], ["Si", 0.1294, 0.8744, 0.392], ["Si", 0.3774, 0.6289, 0.3831], ["Si", 0.6286, 0.3728, 0.3876], ["Si", 0.8819, 0.1251, 0.3878], ["Si", 0.6266, 0.8742, 0.3849], ["Si", 0.8842, 0.6222, 0.3875], ["Si", 0.9987, 0.2474, 0.3418], ["Si", 0.2489, 0.9986, 0.3449], ["Si", 0.0048, 0.7531, 0.3455], ["Si", 0.2505, 0.5004, 0.3426], ["Si", 0.4993, 0.2483, 0.3452], ["Si", 0.753, 0.003, 0.3442], ["Si", 0.5023, 0.7526, 0.3412], ["Si", 0.7526, 0.5002, 0.3439], ["Si", 0.125, 0.125, 0.3002], ["Si", 0.375, 0.375, 0.3002], ["Si", 0.125, 0.625, 0.3002], ["Si", 0.375, 0.875, 0.3002], ["Si", 0.625, 0.125, 0.3002], ["Si", 0.875, 0.375, 0.3002], ["Si", 0.625, 0.625, 0.3002], ["Si", 0.875, 0.875, 0.3002], ["Si", 0.0, 0.0, 0.2574], ["Si", 0.25, 0.25, 0.2574], ["Si", 0.0, 0.5, 0.2574], ["Si", 0.25, 0.75, 0.2574], ["Si", 0.5, 0.0, 0.2574], ["Si", 0.75, 0.25, 0.2574], ["Si", 0.5, 0.5, 0.2574], ["Si", 0.75, 0.75, 0.2574], ["Si", 0.125, 0.375, 0.2145], ["Si", 0.375, 0.125, 0.2145], ["Si", 0.125, 0.875, 0.2145], ["Si", 0.375, 0.625, 0.2145], ["Si", 0.625, 0.375, 0.2145], ["Si", 0.875, 0.125, 0.2145], ["Si", 0.625, 0.875, 0.2145], ["Si", 0.875, 0.625, 0.2145], ["Si", 0.0, 0.25, 0.1716], ["Si", 0.25, 0.0, 0.1716], ["Si", 0.0, 0.75, 0.1716], ["Si", 0.25, 0.5, 0.1716], ["Si", 0.5, 0.25, 0.1716], ["Si", 0.75, 0.0, 0.1716], ["Si", 0.5, 0.75, 0.1716], ["Si", 0.75, 0.5, 0.1716], ["Si", 0.125, 0.125, 0.1287], ["Si", 0.375, 0.375, 0.1287], ["Si", 0.125, 0.625, 0.1287], ["Si", 0.375, 0.875, 0.1287], ["Si", 0.625, 0.125, 0.1287], ["Si", 0.875, 0.375, 0.1287], ["Si", 0.625, 0.625, 0.1287], ["Si", 0.875, 0.875, 0.1287], ["Si", 0.004, 0.9976, 0.0851], ["Si", 0.248, 0.2521, 0.0858], ["Si", 0.9972, 0.5017, 0.0852], ["Si", 0.2485, 0.7548, 0.0847], ["Si", 0.4997, 0.0002, 0.0837], ["Si", 0.7507, 0.2495, 0.085], ["Si", 0.5029, 0.4996, 0.087], ["Si", 0.7468, 0.7521, 0.0867], ["Si", 0.1197, 0.3752, 0.0423], ["Si", 0.3777, 0.1346, 0.0419], ["Si", 0.128, 0.8776, 0.0379], ["Si", 0.3821, 0.6304, 0.0457], ["Si", 0.6299, 0.3806, 0.0427], ["Si", 0.8762, 0.1214, 0.0433], ["Si", 0.625, 0.871, 0.041], ["Si", 0.8709, 0.6303, 0.0438], ["Si", 0.0136, 0.2284, 0.0], ["Si", 0.2384, 0.0354, 0.9974], ["Si", 0.9709, 0.7669, 0.9984], ["Si", 0.2676, 0.4924, 0.0071], ["Si", 0.4809, 0.2863, 0.0008], ["Si", 0.771, 0.9786, 0.0007], ["Si", 0.5204, 0.7252, 0.9975], ["Si", 0.7363, 0.5222, 0.9994], ["La", 0.3325, 0.8101, 0.5589], ["O", 0.5457, 0.6879, 0.5663], ["La", 0.2021, 0.4384, 0.6144], ["La", 0.7198, 0.3266, 0.7107], ["O", 0.0099, 0.3481, 0.8591], ["O", 0.8434, 0.1209, 0.7054], ["La", 0.9755, 0.7651, 0.5195], ["La", 0.0685, 0.1173, 0.9022], ["La", 0.0903, 0.7763, 0.6428], ["O", 0.7436, 0.3224, 0.7886], ["O", 0.7998, 0.4703, 0.9567], ["O", 0.0259, 0.1968, 0.771], ["O", 0.5436, 0.0342, 0.4707], ["O", 0.0426, 0.015, 0.6459], ["O", 0.8429, 0.1545, 0.5557], ["O", 0.8708, 0.8737, 0.9841], ["La", 0.1984, 0.3174, 0.8199], ["O", 0.4666, 0.8715, 0.8454], ["O", 0.8734, 0.7258, 0.6435], ["O", 0.4042, 0.3509, 0.8541], ["O", 0.3836, 0.8703, 0.4456], ["O", 0.2566, 0.6889, 0.4758], ["O", 0.9282, 0.5972, 0.8766], ["O", 0.9715, 0.6847, 0.7892], ["O", 0.3916, 0.4679, 0.6549], ["O", 0.4699, 0.9137, 0.7435], ["La", 0.5619, 0.4373, 0.8107], ["O", 0.0797, 0.5044, 0.4712], ["La", 0.6642, 0.9831, 0.7131], ["O", 0.4515, 0.4936, 0.4701], ["O", 0.8844, 0.3821, 0.4438], ["La", 0.6874, 0.797, 0.6137], ["O", 0.1206, 0.1271, 0.9851], ["La", 0.3991, 0.2695, 0.7062], ["O", 0.2816, 0.8864, 0.6261], ["La", 0.7352, 0.2377, 0.9196], ["La", 0.1747, 0.677, 0.756], ["O", 0.7466, 0.8092, 0.871], ["La", 0.9643, 0.7941, 0.852], ["O", 0.715, 0.5938, 0.8161], ["La", 0.9031, 0.4796, 0.8098], ["O", 0.704, 0.4286, 0.5544], ["O", 0.2979, 0.5005, 0.547], ["Hf", 0.2693, 0.4987, 0.4885], ["O", 0.5838, 0.1051, 0.8821], ["Hf", 0.3709, 0.8969, 0.6868], ["O", 0.6951, 0.0126, 0.6366], ["O", 0.6816, 0.3965, 0.8771], ["O", 0.2332, 0.1159, 0.851], ["Hf", 0.5513, 0.119, 0.6157], ["O", 0.6694, 0.7363, 0.7316], ["O", 0.2726, 0.3084, 0.4721], ["La", 0.7159, 0.5939, 0.8959], ["Hf", 0.3683, 0.7163, 0.8387], ["La", 0.0259, 0.0169, 0.7229], ["O", 0.2197, 0.3325, 0.9104], ["La", 0.5364, 0.4423, 0.6017], ["O", 0.137, 0.7518, 0.5681], ["La", 0.039, 0.4636, 0.9223], ["O", 0.6364, 0.269, 0.6343], ["O", 0.7106, 0.0383, 0.959], ["O", 0.0193, 0.3689, 0.5814], ["O", 0.4165, 0.2352, 0.5855], ["O", 0.8128, 0.8528, 0.5545], ["La", 0.862, 0.6772, 0.7194], ["La", 0.6448, 0.79, 0.8007], ["La", 0.4996, 0.6182, 0.7009], ["O", 0.286, 0.0126, 0.5468], ["O", 0.6259, 0.6201, 0.9808], ["La", 0.6022, 0.915, 0.9077], ["O", 0.2402, 0.9964, 0.7201], ["La", 0.8714, 0.1477, 0.6281], ["O", 0.5801, 0.1661, 0.7238], ["O", 0.2938, 0.0046, 0.9507], ["O", 0.5365, 0.4287, 0.734], ["La", 0.8738, 0.513, 0.6179], ["O", 0.2966, 0.7301, 0.6961], ["O", 0.0352, 0.806, 0.7138], ["O", 0.3201, 0.221, 0.7689], ["O", 0.7429, 0.221, 0.4754], ["O", 0.418, 0.0757, 0.6571], ["O", 0.8782, 0.5917, 0.5405], ["O", 0.8892, 0.3393, 0.6598], ["O", 0.1968, 0.2699, 0.6627], ["La", 0.3306, 0.0102, 0.789], ["O", 0.0886, 0.9005, 0.8983], ["La", 0.388, 0.1702, 0.898], ["O", 0.9594, 0.968, 0.4765], ["La", 0.8378, 0.1452, 0.8058], ["O", 0.4118, 0.6323, 0.7858], ["O", 0.2262, 0.5565, 0.9631], ["La", 0.0472, 0.3543, 0.713], ["O", 0.9589, 0.2665, 0.9539], ["O", 0.5241, 0.259, 0.9528], ["O", 0.3748, 0.3933, 0.991], ["O", 0.2286, 0.8139, 0.809], ["O", 0.5625, 0.0388, 0.5586], ["La", 0.6757, 0.6127, 0.5177], ["La", 0.4125, 0.1485, 0.5184], ["O", 0.2523, 0.6426, 0.8825], ["La", 0.7465, 0.0162, 0.5114], ["O", 0.6275, 0.6223, 0.4385], ["La", 0.217, 0.7854, 0.939], ["O", 0.7762, 0.7733, 0.4721], ["O", 0.124, 0.1308, 0.4465], ["O", 0.8754, 0.1117, 0.8765], ["O", 0.131, 0.4669, 0.7693], ["O", 0.5294, 0.8246, 0.663], ["O", 0.879, 0.4739, 0.7335], ["O", 0.0716, 0.5515, 0.6561], ["O", 0.6641, 0.5551, 0.6478], ["La", 0.2254, 0.0936, 0.6172], ["O", 0.4596, 0.7758, 0.9541], ["La", 0.8872, 0.3409, 0.526], ["La", 0.3818, 0.4803, 0.9125], ["O", 0.0219, 0.698, 0.9572], ["O", 0.504, 0.6122, 0.8695], ["O", 0.7885, 0.9467, 0.779]]}, "structure_after_r2scan": {"lattice_angstrom": [[10.88, 0.0, 0.0], [0.0, 10.88, 0.0], [0.0, 0.0, 31.706]], "sites_fractional": [["Si", 0.0225, 0.0198, 0.4346], ["Si", 0.2244, 0.2325, 0.429], ["Si", 0.9983, 0.4734, 0.4268], ["Si", 0.2824, 0.7627, 0.4315], ["Si", 0.4856, 0.9721, 0.4273], ["Si", 0.7802, 0.2697, 0.4285], ["Si", 0.5187, 0.524, 0.4252], ["Si", 0.7336, 0.7301, 0.423], ["Si", 0.1268, 0.3668, 0.3819], ["Si", 0.374, 0.1221, 0.3889], ["Si", 0.129, 0.8733, 0.3919], ["Si", 0.377, 0.6275, 0.3833], ["Si", 0.6285, 0.3723, 0.388], ["Si", 0.8826, 0.1219, 0.3876], ["Si", 0.6253, 0.8727, 0.3828], ["Si", 0.884, 0.6207, 0.3866], ["Si", 0.9974, 0.2454, 0.3413], ["Si", 0.2487, 0.9981, 0.3448], ["Si", 0.0045, 0.7527, 0.345], ["Si", 0.2507, 0.4998, 0.3424], ["Si", 0.4995, 0.2486, 0.345], ["Si", 0.753, 0.0026, 0.3434], ["Si", 0.5002, 0.7508, 0.3405], ["Si", 0.7516, 0.499, 0.3436], ["Si", 0.125, 0.125, 0.3002], ["Si", 0.375, 0.375, 0.3002], ["Si", 0.125, 0.625, 0.3002], ["Si", 0.375, 0.875, 0.3002], ["Si", 0.625, 0.125, 0.3002], ["Si", 0.875, 0.375, 0.3002], ["Si", 0.625, 0.625, 0.3002], ["Si", 0.875, 0.875, 0.3002], ["Si", 0.0, 0.0, 0.2574], ["Si", 0.25, 0.25, 0.2574], ["Si", 0.0, 0.5, 0.2574], ["Si", 0.25, 0.75, 0.2574], ["Si", 0.5, 0.0, 0.2574], ["Si", 0.75, 0.25, 0.2574], ["Si", 0.5, 0.5, 0.2574], ["Si", 0.75, 0.75, 0.2574], ["Si", 0.125, 0.375, 0.2145], ["Si", 0.375, 0.125, 0.2145], ["Si", 0.125, 0.875, 0.2145], ["Si", 0.375, 0.625, 0.2145], ["Si", 0.625, 0.375, 0.2145], ["Si", 0.875, 0.125, 0.2145], ["Si", 0.625, 0.875, 0.2145], ["Si", 0.875, 0.625, 0.2145], ["Si", 0.0, 0.25, 0.1716], ["Si", 0.25, 0.0, 0.1716], ["Si", 0.0, 0.75, 0.1716], ["Si", 0.25, 0.5, 0.1716], ["Si", 0.5, 0.25, 0.1716], ["Si", 0.75, 0.0, 0.1716], ["Si", 0.5, 0.75, 0.1716], ["Si", 0.75, 0.5, 0.1716], ["Si", 0.125, 0.125, 0.1287], ["Si", 0.375, 0.375, 0.1287], ["Si", 0.125, 0.625, 0.1287], ["Si", 0.375, 0.875, 0.1287], ["Si", 0.625, 0.125, 0.1287], ["Si", 0.875, 0.375, 0.1287], ["Si", 0.625, 0.625, 0.1287], ["Si", 0.875, 0.875, 0.1287], ["Si", 0.0014, 0.9993, 0.0853], ["Si", 0.2467, 0.2524, 0.0857], ["Si", 0.9959, 0.502, 0.0854], ["Si", 0.2471, 0.7557, 0.0853], ["Si", 0.4974, 0.0016, 0.0839], ["Si", 0.7489, 0.2509, 0.0855], ["Si", 0.5015, 0.5003, 0.0872], ["Si", 0.7449, 0.7529, 0.0869], ["Si", 0.115, 0.3733, 0.0424], ["Si", 0.3744, 0.1338, 0.0412], ["Si", 0.1245, 0.8771, 0.0391], ["Si", 0.3776, 0.6295, 0.0465], ["Si", 0.627, 0.3797, 0.0428], ["Si", 0.8705, 0.1213, 0.0437], ["Si", 0.6203, 0.8708, 0.0416], ["Si", 0.8674, 0.6287, 0.0444], ["Si", 0.0074, 0.2263, 0.0], ["Si", 0.2314, 0.0329, 0.998], ["Si", 0.9665, 0.7672, 0.0001], ["Si", 0.2617, 0.4923, 0.0078], ["Si", 0.4765, 0.2876, 0.0008], ["Si", 0.765, 0.9783, 0.0011], ["Si", 0.515, 0.7242, 0.9985], ["Si", 0.7319, 0.5224, 0.9996], ["La", 0.3227, 0.7923, 0.559], ["O", 0.5243, 0.6896, 0.5663], ["La", 0.1885, 0.4314, 0.6127], ["La", 0.7065, 0.3223, 0.7104], ["O", 0.0004, 0.346, 0.8601], ["O", 0.8337, 0.1201, 0.7063], ["La", 0.9772, 0.7525, 0.5159], ["La", 0.0571, 0.1156, 0.9008], ["La", 0.0804, 0.7681, 0.6432], ["O", 0.7325, 0.3152, 0.788], ["O", 0.7935, 0.471, 0.9567], ["O", 0.0186, 0.1933, 0.771], ["O", 0.5472, 0.0275, 0.4693], ["O", 0.0312, 0.0096, 0.6437], ["O", 0.8367, 0.1496, 0.5545], ["O", 0.8678, 0.8751, 0.9861], ["La", 0.1883, 0.3131, 0.8181], ["O", 0.4502, 0.8679, 0.8459], ["O", 0.8626, 0.7214, 0.6443], ["O", 0.3916, 0.3475, 0.8544], ["O", 0.3838, 0.8691, 0.4445], ["O", 0.2529, 0.6914, 0.4764], ["O", 0.9147, 0.5964, 0.8765], ["O", 0.9617, 0.6797, 0.7899], ["O", 0.3783, 0.4623, 0.6522], ["O", 0.4615, 0.9094, 0.7443], ["La", 0.5474, 0.4295, 0.8096], ["O", 0.0816, 0.5047, 0.4685], ["La", 0.6544, 0.9779, 0.7119], ["O", 0.4506, 0.4974, 0.4701], ["O", 0.8865, 0.3776, 0.4422], ["La", 0.6736, 0.791, 0.6152], ["O", 0.1135, 0.1239, 0.9859], ["La", 0.3852, 0.2604, 0.7048], ["O", 0.2702, 0.8777, 0.6265], ["La", 0.7251, 0.2324, 0.9166], ["La", 0.1655, 0.6731, 0.7563], ["O", 0.7288, 0.8049, 0.871], ["La", 0.9458, 0.7952, 0.8508], ["O", 0.7006, 0.5879, 0.8152], ["La", 0.8908, 0.4748, 0.8097], ["O", 0.7008, 0.4444, 0.5567], ["O", 0.2931, 0.498, 0.546], ["Hf", 0.2684, 0.4973, 0.4874], ["O", 0.5713, 0.1034, 0.8824], ["Hf", 0.3614, 0.8937, 0.6869], ["O", 0.6854, 0.0104, 0.6351], ["O", 0.6662, 0.3934, 0.8769], ["O", 0.2224, 0.1123, 0.8506], ["Hf", 0.5418, 0.1183, 0.6137], ["O", 0.6544, 0.7292, 0.7307], ["O", 0.2728, 0.3077, 0.471], ["La", 0.7027, 0.5907, 0.8952], ["Hf", 0.3533, 0.7113, 0.839], ["La", 0.0239, 0.019, 0.7198], ["O", 0.2118, 0.3244, 0.9132], ["La", 0.5206, 0.4429, 0.5978], ["O", 0.1224, 0.7304, 0.5692], ["La", 0.0289, 0.4631, 0.9215], ["O", 0.6212, 0.2695, 0.6324], ["O", 0.7034, 0.0357, 0.9593], ["O", 0.0032, 0.3641, 0.5814], ["O", 0.4013, 0.2268, 0.5828], ["O", 0.7858, 0.8198, 0.55], ["La", 0.8515, 0.6813, 0.722], ["La", 0.6263, 0.7835, 0.7998], ["La", 0.486, 0.6105, 0.6991], ["O", 0.2806, 0.9986, 0.5457], ["O", 0.6216, 0.6211, 0.9822], ["La", 0.5874, 0.9128, 0.9076], ["O", 0.2368, 0.0009, 0.7194], ["La", 0.8625, 0.1464, 0.6265], ["O", 0.5683, 0.1593, 0.7219], ["O", 0.2847, 0.999, 0.9514], ["O", 0.5211, 0.4214, 0.7327], ["La", 0.8571, 0.5096, 0.619], ["O", 0.2878, 0.7268, 0.6965], ["O", 0.0288, 0.807, 0.7143], ["O", 0.3177, 0.219, 0.77], ["O", 0.7424, 0.2174, 0.474], ["O", 0.4093, 0.0689, 0.6547], ["O", 0.8804, 0.58, 0.5275], ["O", 0.8727, 0.3381, 0.659], ["O", 0.1815, 0.2619, 0.6611], ["La", 0.3229, 0.0064, 0.7901], ["O", 0.0763, 0.8983, 0.8971], ["La", 0.3743, 0.1685, 0.8987], ["O", 0.9626, 0.9661, 0.4771], ["La", 0.8293, 0.1361, 0.8022], ["O", 0.3972, 0.6262, 0.7866], ["O", 0.2184, 0.5559, 0.9641], ["La", 0.034, 0.356, 0.7108], ["O", 0.9498, 0.2636, 0.9544], ["O", 0.5173, 0.262, 0.9524], ["O", 0.3724, 0.3965, 0.9925], ["O", 0.216, 0.8112, 0.8091], ["O", 0.5624, 0.0438, 0.5562], ["La", 0.6761, 0.6342, 0.5183], ["La", 0.4046, 0.1351, 0.5163], ["O", 0.2377, 0.6347, 0.8821], ["La", 0.7444, 0.0103, 0.5107], ["O", 0.6292, 0.6233, 0.4386], ["La", 0.2054, 0.7835, 0.9367], ["O", 0.7765, 0.7841, 0.4678], ["O", 0.1251, 0.1293, 0.4463], ["O", 0.8661, 0.1047, 0.8736], ["O", 0.1196, 0.4625, 0.7681], ["O", 0.5187, 0.8236, 0.6637], ["O", 0.8651, 0.4756, 0.7324], ["O", 0.0616, 0.5409, 0.6572], ["O", 0.6462, 0.5589, 0.6449], ["La", 0.2181, 0.0839, 0.6145], ["O", 0.4528, 0.7751, 0.9555], ["La", 0.8741, 0.3459, 0.5251], ["La", 0.372, 0.4761, 0.9125], ["O", 0.0157, 0.6986, 0.9586], ["O", 0.4903, 0.6122, 0.8705], ["O", 0.7791, 0.9331, 0.7785]]}, "definitions": "The barrier for holes is the channel's valence edge less the insulator's, and that for electrons is the insulator's conduction edge less the channel's. By our own rule, the glass's valence edge passes over one filled level for every 20 anions, which in oxides usually puts it 0.2 to 0.7 eV under the highest, and with nitrogen can put it further. Its conduction edge passes over up to as many empty levels that are spread over fewer than ten atoms.", "run_times": ["r²SCAN and HSE06 on the channel's crystal in our DFT code (8 atoms): 26 s on 16 vCPUs (Intel Xeon).", "melt, quench and vibrations of the glass with PET-MAD, 6 runs (92 atoms): 702 to 2,034 s each on 4 vCPUs (AMD EPYC, Intel Xeon).", "r²SCAN relaxation of the glass in our DFT code, 6 runs (92 atoms): 170 to 773 s each on 16 vCPUs (AMD EPYC, Intel Xeon).", "levels of the glass in our DFT code, once with HSE06 and twice with dielectric-dependent PBE0, 6 runs (92 atoms): 469 to 843 s each on 16 vCPUs (AMD EPYC, Intel Xeon).", "melt and quench of the insulator on the channel with PET-MAD, 10 runs (206 atoms): 466 to 1,811 s each on 16 vCPUs (AMD EPYC, Intel Xeon).", "r²SCAN relaxation of the stack in our DFT code, 10 runs (206 atoms): 131 to 297 s each on 16 vCPUs (AMD EPYC, Intel Xeon)."]}